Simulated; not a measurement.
{"conductor": "Cu (fcc)", "grain_boundary": "asymmetric 52.2° boundary (3 -4 0)/(2 -11 10) (Σ75)", "guest": "S", "series": ["S at the asymmetric 52.2° boundary (3 -4 0)/(2 -11 10) (Σ75) of Cu (fcc)", "8.34 guests per nm² at the asymmetric 52.2° boundary (3 -4 0)/(2 -11 10) (Σ75) of Cu (fcc)"], "method_of_the_energies": "Plane-wave PAW DFT in our DFT code, at 0 K, without vibrations or spin–orbit coupling. The periodic cell has 263 atoms, and two boundaries about 16 Å apart, which an inversion makes alike. r²SCAN relaxed its atoms (to 0.015 eV/Å, on a coarser mesh, and without the program's test for saddles) and its third vector. The energies are single points on a mesh of 20 k-points in the whole zone, in a single layer along the normal, with a Gaussian smearing of 0.15 eV extrapolated to none, and with the search for lower electronic states on. Those in PBEsol and RPBE are on r²SCAN's structures, scaled evenly to each method's own bulk volume. The plane waves fade out smoothly around 540 eV in r²SCAN, 510 eV in PBEsol and 510 eV in RPBE. The segregation energy is the mean cost of moving a guest to the boundary from the perfect crystal, so a negative one favours the boundary. In the perfect crystal the guest has the lowest of 3 forms that r²SCAN relaxed, in holes that a learned potential proposed or in an atom's place. That cell is fixed, and has 144 sites and 78 k-points. Any of the host's atoms that are gained or lost count at the bulk's energy. The clean boundary has the same cutoffs and k-points.", "method_of_the_resistance": "Landauer transmission at zero bias between two semi-infinite perfect crystals, from plane-wave PAW DFT in our DFT code, in r²SCAN, PBEsol and LAK (the meta-GGA of Lebeda, Aschebrock and Kümmel), all on one structure. The junction's potential comes from a slab of 385 atoms, with about 15 Å or more of each crystal, k-points that span 38 Å or more, a Gaussian smearing of 0.1 eV and no search for lower electronic states. Each crystal's potential comes from a bulk run of its own. The plane waves fade out smoothly around 540 eV in r²SCAN, 510 eV in PBEsol and 570 eV in LAK. The conductance per area, G, is averaged over the electrons' energies at 300 K, with the atoms at rest, and is summed over 62 inequivalent k-points in r²SCAN, on a fixed mesh of 12×10. With G₁ and G₂ the perfect crystals' ballistic conductances, the specific resistance is 1/G − (1/G₁ + 1/G₂)/2, a formula that takes the arriving electrons' directions to be randomised. 1 fΩ m² is 10⁻¹⁵ Ω m². The junction is one boundary of the periodic cell, cut midway to the next on each side, and not relaxed again. The program's second, refined self-consistent run was left out.", "structure_found_by": "The clean boundary is the lowest that r²SCAN relaxed after a search on learned potentials. Each of its repeats was given 8 guests. 2 independent searches, and one more from their best, made 3,610 trials on the learned NEP89 and PET-MAD-XS, many with annealing, that varied the guests' places and the host's atoms. The learned PET-MAD ranked the best, and another learned potential annealed the lowest again. r²SCAN relaxed 9 candidates, and this is the lowest that ended soundly, as the relaxation's mesh ranked them. No larger repeat was tried, and the search kept the boundary to a layer about 10 Å thick. The host could rebuild, so the added resistance includes any change of the host's own form, and the segregation energy any gain that the clean boundary's search had missed.", "tests": "For three lone O and C atoms at such boundaries in Ru and Cu, finer meshes at the boundary changed the segregation energy by at most 0.025 eV (2.5%). A finer sum over k-points, with 15 Å of each crystal in place of 11, changed the added resistance by at most 3% of itself. Thicker grains weren't tested with a guest. Without one, grains about 1.7 times as thick changed the resistance by 7% in MoSi2, by 4% in Cu and by under 2% in seven other conductors. On 15 ordered grain boundaries in 11 conductors, 25 Å of each crystal in the slab changed the resistance by at most 0.5%. As a second code, SIESTA with TBtrans repeated 21 of our smaller general boundaries and faults in PBEsol, on the same structures and by the same formula. Of those, 9 had guests, and all were drawn at random. Our DFT code's whole resistance differed from SIESTA's by a median 0.9%, and by at most 19%.", "lab_check": "We found no usable measurement of what a known amount of an impurity adds to a boundary's resistance. On elemental metals' clean boundaries this method missed its lab check, as in earlier studies, since real polycrystals resisted up to several times as much. These energies haven't been compared with measurements.", "geometry": {"chosen": "At random, from the boundaries with unlike planes on the two sides that fit a small periodic cell, are turned by over 15° and lie over 10° from a symmetric one, leaving out those near Σ3 to Σ11. It stands for a general boundary, but isn't a draw from a real film's.", "lower grain": {"plane": "(3 -4 0)", "along_x": "[4 3 1]"}, "upper grain": {"plane": "(2 -11 10)", "along_x": "[5 0 -1]"}, "disorientation_deg": 52.2, "that_smallest_equivalent_rotation's_axis_from_the_boundary's_normal_deg": 90, "sigma": 75, "largest_strain_of_either_grain_in_the_plane_percent": 0.0, "r²SCAN_lattice_constants_A": [3.576, 3.576, 3.576]}, "doubts": ["Some of these results are doubtful; see the notes after them."], "guests_per_nm2": 8.34, "segregation_energy_eV": {"r²SCAN": -1.22, "PBEsol": -1.03, "RPBE": -1.02}, "resistance": {"r²SCAN": {"specific_resistance_fOhm_m2": 1.54, "conductance_per_fOhm_m2": 0.4178, "perfect_crystal's_ballistic_conductance_per_fOhm_m2": 1.17, "percent_of_channels_reflected": 64.2, "percent_that_must_reflect_for_want_of_a_channel_at_the_same_wavevector_of_this_cell": 3.0, "change_in_the_resistance_on_every_other_k_point_percent": -0.3}, "PBEsol": {"specific_resistance_fOhm_m2": 1.35, "conductance_per_fOhm_m2": 0.4529, "perfect_crystal's_ballistic_conductance_per_fOhm_m2": 1.17, "percent_of_channels_reflected": 61.3, "percent_that_must_reflect_for_want_of_a_channel_at_the_same_wavevector_of_this_cell": 3.0, "change_in_the_resistance_on_every_other_k_point_percent": -0.4}, "LAK": {"specific_resistance_fOhm_m2": 1.71, "conductance_per_fOhm_m2": 0.3897, "perfect_crystal's_ballistic_conductance_per_fOhm_m2": 1.17, "percent_of_channels_reflected": 66.6, "percent_that_must_reflect_for_want_of_a_channel_at_the_same_wavevector_of_this_cell": 3.0, "change_in_the_resistance_on_every_other_k_point_percent": -0.3}}, "its_range_across_methods_as_percent_of_their_mean": 23.2, "resistivity_that_one_such_boundary_across_a_line_every_10_nm_would_add_uOhm_cm": {"r²SCAN": 15.4, "PBEsol": 13.5, "LAK": 17.1}, "the_clean_boundary": {"r²SCAN_energy_J_m2": 0.93, "specific_resistance_fOhm_m2": {"r²SCAN": 0.196, "PBEsol": 0.195, "LAK": 0.202}}, "added_resistance": {"fOhm_m2": {"r²SCAN": 1.341, "PBEsol": 1.157, "LAK": 1.507}, "as_percent_of_the_clean": {"r²SCAN": 684.8, "PBEsol": 592.9, "LAK": 746.7}, "agreement": "Every method has the resistance rise.", "fOhm_m2_on_every_other_k_point": {"r²SCAN": 1.333, "PBEsol": 1.15, "LAK": 1.5}}, "the_boundary": {"about": "In r²SCAN, against the perfect crystal with as many atoms. An atom is disturbed if its dozen or so nearest neighbours lie, as a root mean square, over 0.25 Å from their places on either side. Those counts, the distances and the holes are of the host's atoms alone. A guest's neighbours reach to 1.25 times its shortest bond to another element, allowing for the atoms' sizes.", "guests": [{"height_over_the_boundary's_plane_A": 1.3, "neighbours_A": [["Cu", 2.26], ["Cu", 2.32], ["Cu", 2.35], ["Cu", 2.35], ["Cu", 2.39], ["Cu", 2.51], ["Cu", 2.53]], "Voronoi_volume_A3": 13.8, "Bader_charge_e": -0.78}, {"height_over_the_boundary's_plane_A": 0.3, "neighbours_A": [["Cu", 2.34], ["Cu", 2.39], ["Cu", 2.4], ["Cu", 2.4], ["Cu", 2.53], ["Cu", 2.68], ["Cu", 2.7], ["Cu", 2.71]], "Voronoi_volume_A3": 14.3, "Bader_charge_e": -0.81}, {"height_over_the_boundary's_plane_A": -1.2, "neighbours_A": [["Cu", 2.41], ["Cu", 2.41], ["Cu", 2.42], ["Cu", 2.44], ["Cu", 2.46], ["Cu", 2.5], ["Cu", 2.52], ["Cu", 2.59]], "Voronoi_volume_A3": 13.9, "Bader_charge_e": -0.79}, {"height_over_the_boundary's_plane_A": -1.3, "neighbours_A": [["Cu", 2.29], ["Cu", 2.31], ["Cu", 2.35], ["Cu", 2.38], ["Cu", 2.43], ["Cu", 2.56], ["Cu", 2.59]], "Voronoi_volume_A3": 14.5, "Bader_charge_e": -0.78}, {"height_over_the_boundary's_plane_A": 1.0, "neighbours_A": [["Cu", 2.3], ["Cu", 2.34], ["Cu", 2.34], ["Cu", 2.37], ["Cu", 2.45], ["Cu", 2.49], ["Cu", 2.62]], "Voronoi_volume_A3": 13.9, "Bader_charge_e": -0.8}, {"height_over_the_boundary's_plane_A": -0.2, "neighbours_A": [["Cu", 2.25], ["Cu", 2.26], ["Cu", 2.36], ["Cu", 2.38], ["Cu", 2.42], ["Cu", 2.42], ["Cu", 2.59]], "Voronoi_volume_A3": 14.0, "Bader_charge_e": -0.79}, {"height_over_the_boundary's_plane_A": -0.5, "neighbours_A": [["Cu", 2.23], ["Cu", 2.33], ["Cu", 2.38], ["Cu", 2.38], ["Cu", 2.43], ["Cu", 2.56]], "Voronoi_volume_A3": 13.6, "Bader_charge_e": -0.79}, {"height_over_the_boundary's_plane_A": 0.2, "neighbours_A": [["Cu", 2.24], ["Cu", 2.25], ["Cu", 2.28], ["Cu", 2.34], ["Cu", 2.35]], "Voronoi_volume_A3": 14.8, "Bader_charge_e": -0.75}], "the_guest_in_the_bulk": {"sort": "in an atom's place", "neighbours_A": [["Cu", 2.55], ["Cu", 2.56], ["Cu", 2.56], ["Cu", 2.56], ["Cu", 2.56], ["Cu", 2.56], ["Cu", 2.56], ["Cu", 2.57], ["Cu", 2.57], ["Cu", 2.57], ["Cu", 2.57], ["Cu", 2.57]], "Voronoi_volume_A3": 11.9, "Bader_charge_e": -0.75}, "host's_atoms_gained_by_each_repeat": -1, "with_the_guests": {"repeat's_area_A2": 95.9, "excess_volume_A3_per_A2": 1.67, "disturbed_atoms_per_nm2": 44.8, "thickness_of_their_layer_A": 7.3, "change_in_pairs_within_3.05_A_per_nm2": {"Cu–Cu": -60.5}, "shortest_distances_A": {"Cu–Cu": {"here": 2.39, "in_the_bulk": 2.53}}, "roomiest_hole's_distance_to_its_atoms_A": {"here": 2.58, "in_the_bulk": 1.79}}, "clean": {"repeat's_area_A2": 95.9, "excess_volume_A3_per_A2": 0.21, "disturbed_atoms_per_nm2": 38.6, "thickness_of_their_layer_A": 5.9, "change_in_pairs_within_3.05_A_per_nm2": {"Cu–Cu": -10.4}, "shortest_distances_A": {"Cu–Cu": {"here": 2.29, "in_the_bulk": 2.53}}, "roomiest_hole's_distance_to_its_atoms_A": {"here": 2.0, "in_the_bulk": 1.79}}}, "structure": {"repeat_in_the_plane_A": [[9.1162, 0.0, 0.0], [2.1037, 10.5187, 0.0]], "lower_crystal": {"fills_the_heights_below_A": -0.179, "vectors_A": [[0.7012, 3.5062, 0.0], [-8.415, 3.5062, 0.0], [-2.4544, 0.4909, 0.3576]], "atoms_A": [["Cu", 9.817, 3.506, 0.0]]}, "atoms_between_A": [["Cu", 0.702, 3.506, -0.002], ["Cu", 0.0, 0.0, 0.0], ["Cu", 1.401, 7.013, 0.002], ["Cu", 8.064, 7.503, 0.351], ["Cu", 6.663, 0.494, 0.357], ["Cu", 7.364, 3.995, 0.357], ["Cu", 5.614, 7.993, 0.718], ["Cu", 4.204, 0.979, 0.72], ["Cu", 4.906, 4.489, 0.721], ["Cu", 1.749, 1.47, 1.065], ["Cu", 2.451, 4.98, 1.071], ["Cu", 3.151, 8.484, 1.076], ["Cu", 8.414, 1.96, 1.424], ["Cu", 9.118, 5.467, 1.436], ["Cu", 9.816, 8.978, 1.441], ["Cu", 6.662, 5.959, 1.77], ["Cu", 7.365, 9.468, 1.779], ["Cu", 5.957, 2.454, 1.782], ["Cu", 4.202, 6.453, 2.14], ["Cu", 3.5, 2.944, 2.145], ["Cu", 4.905, 9.95, 2.146], ["Cu", 1.052, 3.434, 2.509], ["Cu", 2.451, 10.442, 2.513], ["Cu", 1.749, 6.947, 2.514], ["Cu", 8.416, 7.428, 2.844], ["Cu", 7.721, 3.924, 2.855], ["Cu", 7.007, 0.421, 2.863], ["Cu", 5.255, 4.421, 3.208], ["Cu", 5.961, 7.919, 3.214], ["Cu", 4.553, 0.906, 3.219], ["Cu", 2.102, 1.387, 3.56], ["Cu", 3.501, 8.409, 3.573], ["Cu", 2.801, 4.927, 3.576], ["Cu", 8.763, 1.881, 3.917], ["Cu", 10.163, 8.911, 3.955], ["Cu", 9.486, 5.397, 3.955], ["Cu", 7.023, 5.879, 4.259], ["Cu", 7.712, 9.387, 4.275], ["Cu", 6.31, 2.387, 4.279], ["Cu", 3.847, 2.886, 4.63], ["Cu", 4.555, 6.39, 4.652], ["Cu", 5.257, 9.866, 4.659], ["Cu", 1.422, 3.356, 4.998], ["Cu", 2.812, 10.356, 5.035], ["Cu", 2.09, 6.891, 5.049], ["Cu", 8.763, 7.35, 5.343], ["Cu", 8.099, 3.839, 5.349], ["Cu", 7.347, 0.355, 5.385], ["Cu", 5.589, 4.373, 5.671], ["Cu", 6.294, 7.828, 5.694], ["Cu", 4.886, 0.838, 5.732], ["Cu", 2.465, 1.288, 6.069], ["Cu", 3.126, 4.918, 6.079], ["Cu", 3.824, 8.302, 6.085], ["Cu", 9.126, 1.791, 6.389], ["Cu", 10.496, 8.863, 6.457], ["Cu", 9.824, 5.327, 6.509], ["Cu", 7.348, 5.783, 6.766], ["Cu", 8.029, 9.402, 6.778], ["Cu", 6.651, 2.272, 6.782], ["Cu", 4.223, 2.843, 7.06], ["Cu", 5.574, 9.766, 7.186], ["Cu", 4.833, 6.3, 7.298], ["Cu", 1.713, 3.262, 7.426], ["Cu", 3.203, 10.304, 7.525], ["Cu", 2.445, 6.93, 7.764], ["Cu", 8.954, 7.212, 7.839], ["Cu", 8.466, 3.747, 7.932], ["Cu", 7.729, 0.356, 7.941], ["S", 6.171, 4.243, 8.028], ["S", 6.613, 7.779, 8.081], ["Cu", 5.159, 0.818, 8.257], ["Cu", 3.235, 4.798, 8.583], ["S", 10.287, 8.709, 8.818], ["S", 3.29, 2.426, 9.06], ["Cu", 10.073, 5.308, 9.107], ["S", 8.179, 2.033, 9.514], ["S", 4.269, 9.835, 9.557], ["Cu", 4.694, 7.483, 9.584], ["Cu", 1.109, 2.91, 9.825], ["Cu", 5.189, 5.062, 9.933], ["Cu", 8.168, 8.121, 10.125], ["S", 7.758, 10.416, 10.303], ["Cu", 0.358, 0.529, 10.557], ["S", 8.444, 5.83, 10.578], ["Cu", 2.585, 8.526, 10.66], ["Cu", 2.973, 6.068, 10.733], ["Cu", 3.31, 3.627, 10.98], ["Cu", 3.591, 1.098, 11.008], ["Cu", 6.051, 9.095, 11.195], ["Cu", 6.415, 6.649, 11.36], ["Cu", 6.857, 4.106, 11.47], ["Cu", 7.18, 1.644, 11.526], ["Cu", 9.637, 9.645, 11.671], ["Cu", 9.981, 7.127, 11.797], ["Cu", 1.168, 4.6, 11.809], ["Cu", 1.564, 2.135, 12.12], ["Cu", 3.999, 10.132, 12.209], ["Cu", 4.338, 7.611, 12.237], ["Cu", 4.717, 5.138, 12.372], ["Cu", 5.073, 2.678, 12.489], ["Cu", 5.386, 0.186, 12.643], ["Cu", 7.85, 8.171, 12.789], ["Cu", 8.228, 5.641, 12.95], ["Cu", 8.58, 3.123, 13.011], ["Cu", 8.917, 0.639, 13.097], ["Cu", 2.233, 8.649, 13.175], ["Cu", 2.593, 6.155, 13.3], ["Cu", 2.945, 3.684, 13.439], ["Cu", 3.315, 1.169, 13.572], ["Cu", 5.742, 9.166, 13.709], ["Cu", 6.096, 6.683, 13.849], ["Cu", 6.463, 4.173, 13.946], ["Cu", 6.81, 1.683, 14.039], ["Cu", 9.26, 9.698, 14.173], ["Cu", 9.614, 7.204, 14.318], ["Cu", 9.976, 4.683, 14.409], ["Cu", 1.194, 2.182, 14.574], ["Cu", 3.646, 10.199, 14.663], ["Cu", 3.982, 7.703, 14.759], ["Cu", 4.343, 5.211, 14.883], ["Cu", 4.69, 2.71, 15.008], ["Cu", 5.052, 0.203, 15.131], ["Cu", 7.506, 8.227, 15.267], ["Cu", 7.863, 5.722, 15.387], ["Cu", 8.211, 3.225, 15.51], ["Cu", 8.552, 0.719, 15.611], ["Cu", 1.893, 8.742, 15.717], ["Cu", 2.239, 6.234, 15.839], ["Cu", 2.595, 3.732, 15.954], ["Cu", 2.947, 1.227, 16.085], ["Cu", 5.402, 9.241, 16.221], ["Cu", 5.746, 6.752, 16.338]], "upper_crystal": {"fills_the_heights_above_A": 16.388, "vectors_A": [[9.1162, 0.0, 0.0], [2.1037, 10.5187, 0.0], [0.3506, -2.5011, 0.1192]], "atoms_A": [["Cu", 5.749, 6.75, 16.328]]}}, "notes_on_the_results": {"doubts": ["The host has changed its form, which the added resistance includes. With the guests taken out again, r²SCAN relaxes it to 0.57 eV a repeat above the clean form, where it has 0.225 fΩ m² against the clean form's 0.196.", "Fewer than two of the independent searches ended on a form that r²SCAN puts within 0.03 J/m² of this one, so a lower one may well exist."]}, "run_times": ["search for the boundary's low forms, on the learned potentials NEP89, PET-MAD-XS and PET-MAD, 3 runs: 4,214 to 4,284 s each on 32 vCPUs (AMD EPYC).", "anneals by molecular dynamics, and relaxations with a learned potential, and not DFT (265 atoms): 787 s on one shared H100.", "r²SCAN relaxation of a form of the boundary, in our DFT code, 9 runs (263 to 275 atoms): 16 to 26 s each on one H100.", "r²SCAN single points of the grains' perfect crystals, in our DFT code, 2 runs (1 atoms): 8 to 14 s each on one H200.", "r²SCAN relaxation of the clean boundary, in our DFT code (249 atoms): 11 s on one H200.", "relaxations of the guest in the perfect crystal's holes, on the learned potential PET-MAD (145 atoms): 203 s on 32 vCPUs (AMD EPYC).", "r²SCAN relaxation of the guest in the perfect crystal, in our DFT code, 3 runs (144 to 145 atoms): 15 to 19 s each on one H200.", "r²SCAN single point of the perfect supercell, in our DFT code (144 atoms): 45 s on 16 vCPUs (AMD EPYC).", "r²SCAN single point of the guest in the perfect crystal, in our DFT code (144 atoms): 100 s on one H200.", "r²SCAN single point of the perfect supercell, in our DFT code (144 atoms): 127 s on one H200.", "PBEsol relaxation of the bulk, in our DFT code (1 atoms): 6 s on 16 vCPUs (AMD EPYC).", "PBEsol single point of the guest in the perfect crystal, in our DFT code (144 atoms): 51 s on one H200.", "PBEsol single point of the perfect supercell, in our DFT code (144 atoms): 35 s on one H200.", "RPBE relaxation of the bulk, in our DFT code (1 atoms): 6 s on 16 vCPUs (AMD EPYC).", "RPBE single point of the guest in the perfect crystal, in our DFT code (144 atoms): 71 s on one H200.", "RPBE single point of the perfect supercell, in our DFT code (144 atoms): 41 s on one H200.", "r²SCAN single point of the bicrystal with its guests, in our DFT code (263 atoms): 112 s on one H100.", "PBEsol single point of the bicrystal with its guests, in our DFT code (263 atoms): 48 s on one H100.", "PBEsol single points of the grains' perfect crystals, in our DFT code (1 atoms): 14 s on one H200.", "RPBE single point of the bicrystal with its guests, in our DFT code (263 atoms): 87 s on one H100.", "RPBE single points of the grains' perfect crystals, in our DFT code (1 atoms): 12 s on one H200.", "r²SCAN single point of the bicrystal, in our DFT code (249 atoms): 128 s on one H200.", "PBEsol single point of the bicrystal, in our DFT code (249 atoms): 43 s on one H200.", "RPBE single point of the bicrystal, in our DFT code (249 atoms): 45 s on one H200.", "r²SCAN transmission in our DFT code, 2 runs (377 to 385 atoms): 281 to 322 s each on one H100.", "PBEsol transmission in our DFT code (385 atoms): 250 s on one H100.", "LAK transmission in our DFT code (385 atoms): 324 s on one H100.", "r²SCAN transmission in our DFT code (378 atoms): 236 s on one H200.", "PBEsol transmission in our DFT code (378 atoms): 226 s on one H200.", "LAK transmission in our DFT code (378 atoms): 264 s on one H200.", "r²SCAN relaxation of the boundary with its guests taken out again, in our DFT code (247 atoms): 35 s on one H100."]}